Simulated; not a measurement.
{"formula": "Bi2Sn2Se5", "space_group": "P-3m1", "property": "relaxed structure and formation energy", "method": {"name": "r²SCAN+rVV10", "program": "dft", "known_error": "On layered crystals in our tests, it missed measured formation enthalpies by 0.08 eV per atom and volumes by 1.9% on average. Its competing phases and elements may have used one too. Put on one zero, their energies agreed within 0.13 meV per atom in nine of ten, but about one magnetic run in fifty ended in another state."}, "notes": ["The hull is built from a list of measured and predicted phases of these elements, in the same method. Most of those were relaxed by a learned potential and then loosely by DFT, which in a few left the potential's cell as it was.", "Without spin–orbit coupling, which lowers free atoms of Tl, Pb, Bi and Po, the cohesive energy is too high.", "A label such as Se1 counts that element's sites, in the structure's order.", "The formation energy is relative to rhombohedral Bi, grey Sn and trigonal Se.", "Our list of phases has no other structure of this formula, so none was compared.", "Without spin–orbit coupling, the gap in r²SCAN+rVV10 of a compound of Pb, Bi or Po can be far wider than the real one, as it is in PbTe and Bi₂Te₃.", "With spin–orbit coupling a gap in r²SCAN+rVV10 is usually too narrow, so it needn't be nearer the real one than the gap without."], "caution": "Some of these results are doubtful; see the notes after them.", "structure": {"cell": {"a": 4.182, "c": 16.697}, "sites": [["Bi", "2c", 0, 0, 0.3261], ["Sn", "2d", "1/3", "2/3", 0.1061], ["Se", "1a", 0, 0, 0], ["Se", "2d", "1/3", "2/3", 0.4173], ["Se", "2d", "1/3", "2/3", 0.7904]], "relaxed_in": "r²SCAN+rVV10", "before_relaxation": {"source": "a calculated one, made by putting other elements into a structure from the Materials Project or the Crystallography Open Database and relaxing it with the learned potential PET-OMat", "space_group": "P-3m1", "cell": {"a": 4.224, "c": 17.528}, "sites": [["Bi", "2c", 0, 0, 0.3137], ["Sn", "2d", "1/3", "2/3", 0.1022], ["Se", "1a", 0, 0, 0], ["Se", "2d", "1/3", "2/3", 0.4015], ["Se", "2d", "1/3", "2/3", 0.7987]]}}, "values": {"formation_energy_eV_per_atom": -0.439, "energy_above_hull_meV_per_atom": 18, "cohesive_energy_eV_per_atom": 3.28, "band_gap_eV": 0.43, "gap_is_direct": false, "least_direct_gap_eV": 0.46, "density_g_per_cm3": 6.9, "volume_Å3_per_atom": 28.1, "magnetic_order": "none", "formation_energy_with_spin_orbit_eV_per_atom": -0.381, "band_gap_with_spin_orbit_eV": 0.0, "states_at_fermi_level_with_spin_orbit_per_eV_per_atom": null, "dimensions_of_bonding": 2, "is_polar": false, "nearest_neighbours_Å": {"Bi–Se": 2.85, "Sn–Se": 2.97}, "neighbours": {"Bi": "6 Se (3 at 2.85 and 3 at 3.10 Å) [BiSe₆ octahedron, angles 85 to 94°]", "Sn": "6 Se (3 at 2.97 and 3 at 2.99 Å) [SnSe₆ octahedron]", "Se1": "6 Sn at 2.99 Å", "Se2": "3 Bi at 2.85 Å", "Se3": "3 Sn at 2.97 Å and 3 Bi at 3.10 Å"}, "lowest_mixture_of_other_formulas": [{"formula": "Bi2Se3", "space_group": "R-3m", "share_of_atoms": 0.556, "formation_energy_eV_per_atom": -0.439, "structure_is_from": "the Materials Project"}, {"formula": "SnSe", "space_group": "Pnma", "share_of_atoms": 0.444, "formation_energy_eV_per_atom": -0.478, "structure_is_from": "the Materials Project"}], "energy_above_that_mixture_meV_per_atom": 18}, "measured": ["Measured on Sn2Bi2Se5 (orthorhombic): density 6.7046 g/cm³ (calculated from X-ray cell)."], "notes_on_the_results": {"notes": ["DFT reaches this structure both by itself and after a learned potential has taken the relaxation's first steps. No distortion of lower symmetry was looked for, except any that an order of spins or orbitals brings, so the crystal may be unstable against one.", "The values with spin–orbit coupling rest on a further run, with no atom moved. All the others leave it out. In our tests on four compounds of Pb, formation energies lay 0.12 eV per atom below measured enthalpies on average without the coupling, and 0.03 below with it. Its states at the Fermi level have no value with spin–orbit coupling, since the mesh of k-points doesn't resolve so few.", "With a gap as narrow as this crystal's, r²SCAN+rVV10 can put the wrong valley lowest, as it does in Ge.", "Through its 6 Se, Bi shares edges with 6 Bi and 3 Sn, and corners with 3 Sn. Through its 6 Se, Sn shares edges with 3 Bi and 9 Sn, and corners with 3 Bi and 3 Sn (Sn–Se–Sn 180°).", "The strongest bonds, judged by their lengths, form layers, and the shortest contact between those is Se–Se at 3.67 Å.", "The relaxed crystal is itself among the listed phases, one built by analogy.", "No moments survive from a start with parallel spins.", "The band gap is indirect, from a point near k = (0, 0.39, 0.41) to Γ. The least direct gap lies at Γ. Here k is in the reciprocal axes of the conventional cell.", "With spin–orbit coupling any gap is at most 0.01 eV."]}, "run_times": {"relaxation_and_ground_state": ["r²SCAN+rVV10 single point, 3 runs (9 atoms): from 10 s (72 k-points) to 13 s (36 k-points, spin-polarised) on 4 vCPUs (AMD EPYC), summing to 34 s.", "r²SCAN+rVV10 relaxation, 2 runs (9 atoms): 8 s (225 k-points, 4 steps) and 11 s (98 k-points, 7 steps) on 16 vCPUs (AMD EPYC).", "r²SCAN+rVV10 relaxation (9 atoms, 36 k-points, 6 steps): 17 s on 4 vCPUs (AMD EPYC).", "r²SCAN+rVV10 single point with band energies, 2 runs (9 atoms, 144 k-points): 8 s (bands at 46 k-points) and 12 s (bands at 95 k-points) on 16 vCPUs (AMD EPYC).", "r²SCAN+rVV10+SOC single point with band energies (9 atoms, 72 k-points, bands at 9 k-points): 13 s on 16 vCPUs (AMD EPYC).", "r²SCAN+rVV10+SOC single point with density of states (9 atoms, 98 k-points, 784-point k-mesh for the density of states): 1.7 min on 16 vCPUs (AMD EPYC).", "Together these used 44 vCPU-minutes."]}}